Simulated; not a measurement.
{"formula": "NiB4", "space_group": "Cm", "property": "Bader charges", "method": {"name": "r²SCAN, with Bader's analysis of the density", "program": "our DFT code", "known_error": "In our tests on over 100 crystals, our DFT code's and VASP's mean charges of an element differed by 0.01 e in the median, and by about 0.3 e at most, in perchlorates, where our DFT code's match a calculation with all the electrons."}, "notes": ["Sites are numbered by element in the order of the structure's list, and are given only where an element's atoms differ by 0.05 e or more.", "A Bader charge is not an oxidation state: in a salt it's usually smaller, and in an alloy it also counts how the atoms share the space.", "Our own script averages the atoms' charges, and gives any maximum of the density on a bond between two like atoms of a non-metal or metalloid to those atoms.", "Electrons between the atoms, as in an electride, count as an atom's unless the density has a maximum there."], "structure": {"cell": {"a": 5.785, "b": 2.817, "c": 4.697, "beta": 99.72}, "sites": [["Ni", "2a", 0, 0, 0], ["B", "2a", 0.1933, 0, 0.3887], ["B", "2a", 0.3874, 0, 0.6838], ["B", "2a", 0.4915, 0, 0.3318], ["B", "2a", 0.6876, 0, 0.6556]], "relaxed_in": "r²SCAN", "starting_structure": "a calculated one from the Alexandria database"}, "values": {"mean_charges_e": {"Ni": 0.32, "B": -0.08}, "charges_of_unlike_sites_e": {"B1": -0.13, "B2": -0.17, "B3": 0.0, "B4": -0.02}, "mean_basin_volumes_Å3": {"Ni": 10.3, "B": 6.9}}, "ground_state": {"method": "r²SCAN", "program": "our DFT code", "energy_above_hull_meV_per_atom": 112, "magnetic_order": "none"}, "run_times": {"this_property": ["Our DFT code, r²SCAN single point with Bader charges (5 atoms, 2,400 k-points): 41 s on 4 vCPUs (AMD EPYC)."]}}